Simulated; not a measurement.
{"formula": "KMnF3", "space_group": "Pnma", "property": "refractive index and optical absorption", "method": {"name": "r²SCAN+U by independent particles, moved to HSE06's gap, without excitons, local fields, phonons or spin–orbit coupling", "program": "dft", "known_error": "We have no test on magnets, and in our tests on 54 other crystals with direct gaps over 1.2 eV, it missed the refractive index measured below the gap by 3% on average."}, "notes": ["In a magnet one shift for all transitions is crude, and those within an ion's own shell, which colour many such crystals, are missing.", "The onsets share the error of HSE06's gap. We have no test on such salts of divalent manganese, and in our tests on ten ionic halides without moments, to which it gave 4 to 6 eV, HSE06 was 1.1 to 2.6 eV narrower than the measured band gap.", "The remaining notes are on the crystal's structure and ground state.", "In our tests on five chlorides and bromides, the gap in r²SCAN with a U was up to 1.5 eV too narrow. We have tested no fluoride, whose gap may be several eV too narrow.", "r²SCAN+U can choose the wrong magnetic order, or give one to a crystal that really has none."], "values": {"refractive_index_at_long_wavelengths": 1.47, "electronic_permittivity": 2.17, "refractive_index_at_589_nm": 1.48, "birefringence_at_long_wavelengths": 0.002, "birefringence_at_589_nm": 0.002, "abbe_number": 75, "onset_of_direct_absorption_at_1_per_μm_eV": 6.33, "onset_above_band_gap_eV": 1.09, "onset_of_direct_absorption_at_10_per_μm_eV": 6.88, "direct_absorption_at_589_nm_per_μm": 0, "efficiency_of_an_ideal_solar_cell_0.5_μm_thick_by_direct_absorption_percent": 0.0}, "measured": ["Measured on KMnF3 (cubic perovskite, Pm-3m): electronic permittivity 2.1.", "Measured on KMnF3 (Pm-3m): electronic permittivity 2.07 (infrared reflection).", "Measured on KMnF3 (cubic, Pm-3m): refractive index 1.4543 (at 435.8 nm, 298 K).", "Measured on KMnF3 (cubic, Pm-3m): refractive index 1.4454 (at 643.3 nm, 298 K).", "Measured on KMnF3 (cubic, Pm-3m): refractive index 1.4464 (at 605 nm, 298 K)."], "structure": {"cell": {"a": 5.906, "b": 8.368, "c": 5.929}, "sites": [["K", "4c", 0.0136, 0.25, 0.4979], ["Mn", "4a", 0, 0, 0], ["F", "4c", 0.4954, 0.25, 0.5436], ["F", "8d", 0.2277, 0.5224, 0.7277]], "relaxed_in": "r²SCAN+U (U = 1.7 eV on Mn)", "starting_structure": "a calculated one from the Materials Project"}, "ground_state": {"method": "r²SCAN+U", "program": "dft", "energy_above_hull_meV_per_atom": 0, "magnetic_order": "antiferromagnetic"}, "notes_on_the_results": {"notes": ["Every transition is moved up by 1.05 eV, which makes the least direct gap 5.33 eV, as in HSE06. The band gap in HSE06 is 5.24 eV, and without phonons nothing is absorbed between the two.", "The transition across r²SCAN+U's least direct gap, at Γ, is forbidden or nearly so: its Kane energy 2|p|²/m is under 0.01 eV. No transition at that point up to 3.0 eV higher has a mean Kane energy of 1 eV.", "Direct absorption that is under 1 per μm, but can still matter in a thick piece, begins at the least direct gap of 5.33 eV.", "The polarisations' onsets lie close together: their spread, from where one reaches 1 per μm to where all do, is 0.03 eV.", "Up to 12 eV, the mean ε₂, smoothed by 0.1 eV, has peaks of 0.29 at 6.9 eV, 2.1 at 8.0 eV and 2.2 at 10.3 eV."]}, "run_times": {"this_property": ["HSE06 single point with band energies (20 atoms, 24 k-points, bands at 5 k-points, spin-polarised): 40 s on 16 vCPUs (AMD EPYC).", "r²SCAN+U single point with independent-particle optics (20 atoms, 150 k-points, 75-point k-mesh for the optics, 172 bands, k·p interpolation between the k-points, spin-polarised): 71 s on 16 vCPUs (AMD EPYC).", "r²SCAN+U single point with independent-particle optics (20 atoms, 150 k-points, 1 k-point for the optics, 56 empty bands, spin-polarised): 47 s on 16 vCPUs (AMD EPYC).", "Together these used 42 vCPU-minutes."]}}